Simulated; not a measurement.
{"formula": "K2Zn2Si8O19", "space_group": "C2", "property": "Raman spectrum", "method": {"name": "harmonic modes at Γ, from force constants, Born charges and Raman tensors by perturbation theory in r²SCAN, with Placzek's formula for a powder's areas at 532 nm and 300 K, off resonance", "program": "The DFT code, with our own scripts for the modes, their symmetries and their areas", "known_error": "In our tests on 40 insulators, half of 110 measured Raman lines were met within 1.4%, and nine in ten within 7%; the line of largest area was the one that is measured strongest in 8 of 10 crystals (whose spectra we took from memory), and no efficiency was set against a measured one."}, "notes": ["Strongest means of largest area. Widths aren't calculated, and a narrow line may stand taller.", "Only a few kinds of bond are examined in naming a mode's motion, so it may also stretch others.", "Stability away from Γ wasn't calculated.", "The remaining notes are on the crystal's structure and ground state.", "The gap in r²SCAN is typically 20 to 30% too narrow, by our tests."], "caution": "Some of these results are doubtful; see the notes after them.", "structure": {"cell": {"a": 13.776, "b": 5.075, "c": 12.457, "beta": 107.15}, "sites": [["K", "4c", 0.123, 0, 0.1475], ["Zn", "4c", 0.1997, 0.037, 0.9115], ["Si", "4c", 0.0029, 0.6689, 0.6667], ["Si", "4c", 0.073, 0.5286, 0.9246], ["Si", "4c", 0.1255, 0.18, 0.4263], ["Si", "4c", 0.2051, 0.9453, 0.6601], ["O", "2a", 0, 0.6294, 0], ["O", "4c", 0.0138, 0.6412, 0.7988], ["O", "4c", 0.0345, 0.3933, 0.3963], ["O", "4c", 0.0822, 0.8937, 0.3789], ["O", "4c", 0.0824, 0.2159, 0.9288], ["O", "4c", 0.1075, 0.7524, 0.6447], ["O", "4c", 0.1771, 0.1647, 0.5601], ["O", "4c", 0.1821, 0.6781, 0.9661], ["O", "4c", 0.2061, 0.2558, 0.3603], ["O", "4c", 0.244, 0.072, 0.7816]], "relaxed_in": "r²SCAN", "starting_structure": "a calculated one from the Materials Project"}, "values": {"lines_allowed_by_symmetry": 90, "strongest_line_cm-1": 468, "strongest_line_percent_of_area": 14, "strongest_line_efficiency_1e-9_per_cm_per_sr": 10, "total_efficiency_1e-9_per_cm_per_sr": 75, "lines": [{"frequency_cm-1": 52, "symmetry": "B", "area_percent_of_strongest": 16, "kinetic_energy_and_motion": "O 77%, Si 20%"}, {"frequency_cm-1": 67, "symmetry": "A", "area_percent_of_strongest": 8, "kinetic_energy_and_motion": "O 57%, Si 20%"}, {"frequency_cm-1": 70, "symmetry": "A", "area_percent_of_strongest": 11, "kinetic_energy_and_motion": "O 65%, Si 23%"}, {"frequency_cm-1": 71, "symmetry": "B", "area_percent_of_strongest": 6, "kinetic_energy_and_motion": "O 54%, Si 27%, Zn 16%"}, {"frequency_cm-1": 85, "symmetry": "A", "area_percent_of_strongest": 6, "kinetic_energy_and_motion": "O 64%, Si 19%"}, {"frequency_cm-1": 95, "symmetry": "B", "area_percent_of_strongest": 2, "kinetic_energy_and_motion": "K 75%"}, {"frequency_cm-1": 104, "symmetry": "A", "area_percent_of_strongest": 5, "kinetic_energy_and_motion": "K 75%"}, {"frequency_cm-1": 107, "symmetry": "B", "area_percent_of_strongest": "<1", "kinetic_energy_and_motion": "O 66%, Zn 16%"}, {"frequency_cm-1": 113, "symmetry": "A", "area_percent_of_strongest": 17, "kinetic_energy_and_motion": "K 41%, O 29%, Zn 25%"}, {"frequency_cm-1": 119, "symmetry": "B", "area_percent_of_strongest": "<1", "kinetic_energy_and_motion": "K 73%"}, {"frequency_cm-1": 122, "symmetry": "A", "area_percent_of_strongest": "<1", "kinetic_energy_and_motion": "O 40%, K 33%, Zn 17%"}, {"frequency_cm-1": 123, "symmetry": "B", "area_percent_of_strongest": "<1", "kinetic_energy_and_motion": "K 57%, O 31%"}, {"frequency_cm-1": 128, "symmetry": "A", "area_percent_of_strongest": 3, "kinetic_energy_and_motion": "K 50%, O 29%, Zn 18%"}, {"frequency_cm-1": 138, "symmetry": "A", "area_percent_of_strongest": 36, "kinetic_energy_and_motion": "O 68%, Si 22%"}, {"frequency_cm-1": 139, "symmetry": "B", "area_percent_of_strongest": 3, "kinetic_energy_and_motion": "K 41%, O 35%"}, {"frequency_cm-1": 144, "symmetry": "A", "area_percent_of_strongest": 72, "kinetic_energy_and_motion": "O 54%, K 27%"}, {"frequency_cm-1": 146, "symmetry": "B", "area_percent_of_strongest": 6, "kinetic_energy_and_motion": "O 63%, Zn 21%"}, {"frequency_cm-1": 158, "symmetry": "A", "area_percent_of_strongest": 28, "kinetic_energy_and_motion": "O 40%, Zn 33%, K 21%"}, {"frequency_cm-1": 162, "symmetry": "B", "area_percent_of_strongest": "<1", "kinetic_energy_and_motion": "O 49%, Zn 39%"}, {"frequency_cm-1": 171, "symmetry": "B", "area_percent_of_strongest": 8, "kinetic_energy_and_motion": "O 74%, Si 18%"}, {"frequency_cm-1": 175, "symmetry": "A", "area_percent_of_strongest": 19, "kinetic_energy_and_motion": "O 46%, Zn 38%"}, {"frequency_cm-1": 190, "symmetry": "A", "area_percent_of_strongest": 31, "kinetic_energy_and_motion": "O 78%"}, {"frequency_cm-1": 195, "symmetry": "B", "area_percent_of_strongest": "<1", "kinetic_energy_and_motion": "O 64%, Zn 24%"}, {"frequency_cm-1": 203, "symmetry": "A", "area_percent_of_strongest": 4, "kinetic_energy_and_motion": "O 55%, Zn 30%"}, {"frequency_cm-1": 204, "symmetry": "B", "area_percent_of_strongest": 1, "kinetic_energy_and_motion": "O 58%, Zn 32%"}, {"frequency_cm-1": 223, "symmetry": "B", "area_percent_of_strongest": 2, "kinetic_energy_and_motion": "O 73%, Si 17%"}, {"frequency_cm-1": 231, "symmetry": "A", "area_percent_of_strongest": 1, "kinetic_energy_and_motion": "O 68%, Si 18%"}, {"frequency_cm-1": 249, "symmetry": "B", "area_percent_of_strongest": 1, "kinetic_energy_and_motion": "O 84%"}, {"frequency_cm-1": 255, "symmetry": "A", "area_percent_of_strongest": 8, "kinetic_energy_and_motion": "O 94%"}, {"frequency_cm-1": 262, "symmetry": "B", "area_percent_of_strongest": 3, "kinetic_energy_and_motion": "O 71%"}, {"frequency_cm-1": 275, "symmetry": "A", "area_percent_of_strongest": 4, "kinetic_energy_and_motion": "O 78%, Si 15%"}, {"frequency_cm-1": 279, "symmetry": "B", "area_percent_of_strongest": "<1", "kinetic_energy_and_motion": "O 75%, Si 19%"}, {"frequency_cm-1": 303, "symmetry": "B", "area_percent_of_strongest": 2, "kinetic_energy_and_motion": "O 71%, Si 17%"}, {"frequency_cm-1": 305, "symmetry": "A", "area_percent_of_strongest": 2, "kinetic_energy_and_motion": "O 74%, Si 24%"}, {"frequency_cm-1": 315, "symmetry": "B", "area_percent_of_strongest": "<1", "kinetic_energy_and_motion": "O 74%, Si 22%"}, {"frequency_cm-1": 318, "symmetry": "A", "area_percent_of_strongest": 5, "kinetic_energy_and_motion": "O 69%, Si 28%"}, {"frequency_cm-1": 338, "symmetry": "B", "area_percent_of_strongest": "<1", "kinetic_energy_and_motion": "O 79%, Si 18%"}, {"frequency_cm-1": 353, "symmetry": "A", "area_percent_of_strongest": 41, "kinetic_energy_and_motion": "O 73%, Si 17%"}, {"frequency_cm-1": 365, "symmetry": "A", "area_percent_of_strongest": 9, "kinetic_energy_and_motion": "O 62%, Si 35%"}, {"frequency_cm-1": 371, "symmetry": "B", "area_percent_of_strongest": "<1", "kinetic_energy_and_motion": "O 81%, Si 17%"}, {"frequency_cm-1": 377, "symmetry": "A", "area_percent_of_strongest": 3, "kinetic_energy_and_motion": "O 77%, Si 22%"}, {"frequency_cm-1": 399, "symmetry": "A", "area_percent_of_strongest": 15, "kinetic_energy_and_motion": "O 72%, Si 26%"}, {"frequency_cm-1": 402, "symmetry": "B", "area_percent_of_strongest": 2, "kinetic_energy_and_motion": "O 81%, Si 18%"}, {"frequency_cm-1": 407, "symmetry": "B", "area_percent_of_strongest": "<1", "kinetic_energy_and_motion": "O 81%, Si 18%"}, {"frequency_cm-1": 415, "symmetry": "A", "area_percent_of_strongest": 2, "kinetic_energy_and_motion": "O 81%, Si 18%"}, {"frequency_cm-1": 420, "symmetry": "B", "area_percent_of_strongest": 1, "kinetic_energy_and_motion": "O 62%, Si 38%"}, {"frequency_cm-1": 422, "symmetry": "A", "area_percent_of_strongest": 2, "kinetic_energy_and_motion": "O 67%, Si 33%"}, {"frequency_cm-1": 431, "symmetry": "A", "area_percent_of_strongest": 3, "kinetic_energy_and_motion": "O 80%, Si 20%"}, {"frequency_cm-1": 437, "symmetry": "B", "area_percent_of_strongest": "<1", "kinetic_energy_and_motion": "O 75%, Si 22%"}, {"frequency_cm-1": 443, "symmetry": "B", "area_percent_of_strongest": 2, "kinetic_energy_and_motion": "O 79%, Si 20%"}, {"frequency_cm-1": 468, "symmetry": "A", "area_percent_of_strongest": 100, "kinetic_energy_and_motion": "O 96%"}, {"frequency_cm-1": 476, "symmetry": "B", "area_percent_of_strongest": 10, "kinetic_energy_and_motion": "O 75%, Si 20%"}, {"frequency_cm-1": 478, "symmetry": "A", "area_percent_of_strongest": 55, "kinetic_energy_and_motion": "O 81%"}, {"frequency_cm-1": 500, "symmetry": "B", "area_percent_of_strongest": 1, "kinetic_energy_and_motion": "O 75%, Si 22%"}, {"frequency_cm-1": 510, "symmetry": "B", "area_percent_of_strongest": "<1", "kinetic_energy_and_motion": "O 66%, Si 29%"}, {"frequency_cm-1": 512, "symmetry": "A", "area_percent_of_strongest": 2, "kinetic_energy_and_motion": "O 75%, Si 21%"}, {"frequency_cm-1": 523, "symmetry": "A", "area_percent_of_strongest": 20, "kinetic_energy_and_motion": "O 77%, Si 20%"}, {"frequency_cm-1": 529, "symmetry": "B", "area_percent_of_strongest": 1, "kinetic_energy_and_motion": "O 64%, Si 33%"}, {"frequency_cm-1": 552, "symmetry": "B", "area_percent_of_strongest": 2, "kinetic_energy_and_motion": "O 78%, Si 20%"}, {"frequency_cm-1": 562, "symmetry": "A", "area_percent_of_strongest": 11, "kinetic_energy_and_motion": "O 75%, Si 21%"}, {"frequency_cm-1": 635, "symmetry": "A", "area_percent_of_strongest": 10, "kinetic_energy_and_motion": "O 54%, Si 45%"}, {"frequency_cm-1": 645, "symmetry": "B", "area_percent_of_strongest": "<1", "kinetic_energy_and_motion": "Si 57%, O 43%"}, {"frequency_cm-1": 664, "symmetry": "B", "area_percent_of_strongest": "<1", "kinetic_energy_and_motion": "Si 68%, O 31%"}, {"frequency_cm-1": 671, "symmetry": "A", "area_percent_of_strongest": 14, "kinetic_energy_and_motion": "Si 70%, O 30%"}, {"frequency_cm-1": 703, "symmetry": "A", "area_percent_of_strongest": 7, "kinetic_energy_and_motion": "Si 79%, O 21%"}, {"frequency_cm-1": 730, "symmetry": "B", "area_percent_of_strongest": "<1", "kinetic_energy_and_motion": "Si 80%, O 20%"}, {"frequency_cm-1": 756, "symmetry": "A", "area_percent_of_strongest": 2, "kinetic_energy_and_motion": "Si 88%"}, {"frequency_cm-1": 778, "symmetry": "A", "area_percent_of_strongest": 3, "kinetic_energy_and_motion": "Si 83%, O 17%; stretches Si–O"}, {"frequency_cm-1": 780, "symmetry": "B", "area_percent_of_strongest": 1, "kinetic_energy_and_motion": "Si 87%; stretches Si–O"}, {"frequency_cm-1": 792, "symmetry": "B", "area_percent_of_strongest": 2, "kinetic_energy_and_motion": "Si 79%, O 21%; stretches Si–O"}, {"frequency_cm-1": 806, "symmetry": "A", "area_percent_of_strongest": "<1", "kinetic_energy_and_motion": "Si 78%, O 22%; stretches Si–O"}, {"frequency_cm-1": 894, "symmetry": "B", "area_percent_of_strongest": "<1", "kinetic_energy_and_motion": "O 68%, Si 32%; stretches Si–O"}, {"frequency_cm-1": 939, "symmetry": "A", "area_percent_of_strongest": 14, "kinetic_energy_and_motion": "O 62%, Si 38%; stretches Si–O"}, {"frequency_cm-1": 999, "symmetry": "B", "area_percent_of_strongest": 1, "kinetic_energy_and_motion": "O 75%, Si 25%; stretches Si–O"}, {"frequency_cm-1": 1005, "symmetry": "B", "area_percent_of_strongest": 5, "kinetic_energy_and_motion": "O 67%, Si 33%; stretches Si–O"}, {"frequency_cm-1": 1006, "symmetry": "A", "area_percent_of_strongest": 22, "kinetic_energy_and_motion": "O 61%, Si 39%; stretches Si–O"}, {"frequency_cm-1": 1040, "symmetry": "B", "area_percent_of_strongest": 6, "kinetic_energy_and_motion": "O 65%, Si 35%; stretches Si–O"}, {"frequency_cm-1": 1046, "symmetry": "A", "area_percent_of_strongest": 27, "kinetic_energy_and_motion": "O 71%, Si 29%; stretches Si–O"}, {"frequency_cm-1": 1063, "symmetry": "A", "area_percent_of_strongest": 4, "kinetic_energy_and_motion": "O 74%, Si 26%; stretches Si–O"}, {"frequency_cm-1": 1068, "symmetry": "A", "area_percent_of_strongest": 2, "kinetic_energy_and_motion": "O 78%, Si 22%; stretches Si–O"}, {"frequency_cm-1": 1069, "symmetry": "B", "area_percent_of_strongest": "<1", "kinetic_energy_and_motion": "O 76%, Si 24%; stretches Si–O"}, {"frequency_cm-1": 1084, "symmetry": "B", "area_percent_of_strongest": "<1", "kinetic_energy_and_motion": "O 77%, Si 23%; stretches Si–O"}, {"frequency_cm-1": 1085, "symmetry": "A", "area_percent_of_strongest": "<1", "kinetic_energy_and_motion": "O 78%, Si 22%; stretches Si–O"}, {"frequency_cm-1": 1105, "symmetry": "B", "area_percent_of_strongest": "<1", "kinetic_energy_and_motion": "O 79%, Si 21%; stretches Si–O"}, {"frequency_cm-1": 1141, "symmetry": "A", "area_percent_of_strongest": 2, "kinetic_energy_and_motion": "O 80%, Si 20%; stretches Si–O"}, {"frequency_cm-1": 1141, "symmetry": "B", "area_percent_of_strongest": "<1", "kinetic_energy_and_motion": "O 79%, Si 21%; stretches Si–O"}, {"frequency_cm-1": 1167, "symmetry": "B", "area_percent_of_strongest": 1, "kinetic_energy_and_motion": "O 86%; stretches Si–O"}, {"frequency_cm-1": 1181, "symmetry": "A", "area_percent_of_strongest": 2, "kinetic_energy_and_motion": "O 85%; stretches Si–O"}, {"frequency_cm-1": 1188, "symmetry": "A", "area_percent_of_strongest": 13, "kinetic_energy_and_motion": "O 76%, Si 24%; stretches Si–O"}, {"frequency_cm-1": 1193, "symmetry": "B", "area_percent_of_strongest": 2, "kinetic_energy_and_motion": "O 79%, Si 21%; stretches Si–O"}], "optical_modes_by_where_symmetry_allows_them": {"Raman and infrared": "45A + 45B"}, "mean_electronic_permittivity": 2.48}, "ground_state": {"method": "r²SCAN", "program": "dft", "energy_above_hull_meV_per_atom": 0, "magnetic_order": "none"}, "notes_on_the_results": {"notes": ["The line at 144 cm⁻¹ is 72% as strong as the strongest, so the calculation's error could make them change places.", "In the vibration at 468 cm⁻¹, with the largest move of an atom taken as 0.1 Å, the first-order changes of length include 0.00 to +0.03 Å for Si–O (1.59 to 1.65 Å long, and changing most at 1.63) and −0.09 to 0.00 Å for K–O (2.81 to 3.14 Å long, and changing most at 2.87).", "For the three strongest lines, the sites with at least 15% of the kinetic energy are: O9 (35%), O7 (27%) and O3 (20%) in the A line at 468 cm⁻¹; K (27%) and O3 (18%) in the A line at 144 cm⁻¹; O10 (42%) and O6 (20%) in the A line at 478 cm⁻¹. An element's sites are numbered in the structure's order.", "Polar modes are given at their transverse frequencies, with only the Raman area that is scattered within about 15 cm⁻¹ of those. Their longitudinal and oblique waves scatter at other frequencies, up to 1232 cm⁻¹, and are left out of the lines, the total and the shares."]}, "run_times": {"this_property": ["r²SCAN DFPT Γ-point phonons, permittivity and Born charges with their ground state (31 atoms, 30 k-points, further k-points of its own for the field's response): 5.5 min on 16 vCPUs (Intel Xeon).", "r²SCAN DFPT Raman tensors and χ⁽²⁾ with their ground state (31 atoms, 18 k-points, 50-point k-mesh for the density and further k-points of its own for the field's response): 2.4 min on 16 vCPUs (Intel Xeon).", "Together these used 2.1 vCPU-hours."]}}